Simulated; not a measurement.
{"formula": "Mg6PdPt2", "space_group": "P-3m1", "property": "plasma frequency and Fermi velocity", "method": {"name": "r²SCAN", "program": "The DFT code and BoltzTraP2 26.3.1", "known_error": "In our tests on 28 metals, its plasma frequencies missed the measured ones by 13% in the median and were mostly too high, most of all in the magnets Fe and FeSn, at 1.7 and 2.6 times the measured."}, "notes": ["BoltzTraP2 interpolated the bands from 429 irreducible k-points. The sums over the Fermi surface are at 300 K, without spin–orbit coupling. The plasma frequency is Drude's, unscreened. All electrons are taken to have one mean free path λ, which isn't calculated. Correlations that make electrons heavier are left out."], "values": {"plasma_frequency_eV": 6.07, "rms_fermi_velocity_1e5_m_per_s": 8.39, "resistivity_times_mean_free_path_1e-16_ohm_m2": 11.8, "lowest_plasma_frequency_eV": 5.55, "highest_plasma_frequency_eV": 6.32, "resistivity_times_mean_free_path_along_best_axis_1e-16_ohm_m2": 11.0, "resistivity_times_mean_free_path_along_worst_axis_1e-16_ohm_m2": 13.6}, "structure": {"cell": {"a": 4.574, "c": 8.51}, "sites": [["Mg", "2c", 0, 0, 0.2996], ["Mg", "2d", "1/3", "2/3", 0.0886], ["Mg", "2d", "1/3", "2/3", 0.4344], ["Pd", "1a", 0, 0, 0], ["Pt", "2d", "1/3", "2/3", 0.7536]], "relaxed_in": "r²SCAN", "starting_structure": "a calculated one from the Alexandria database"}, "ground_state": {"method": "r²SCAN", "program": "dft", "energy_above_hull_meV_per_atom": 59, "magnetic_order": "none"}, "notes_on_the_results": {"notes": ["The plasma frequency is 6.32 eV in the ab plane and 5.55 along c, with a root mean square of 6.07. On their own k-mesh, these sums have 0.34 states per eV and atom at the Fermi level.", "The resistivity times λ is 11.0 × 10⁻¹⁶ Ω m² in the ab plane and 13.6 along c, with a harmonic mean of 11.8."]}, "run_times": {"this_property": ["r²SCAN single point with band energies (9 atoms, 375 k-points, bands at 69 k-points): 18 s on 4 vCPUs (Intel Xeon).", "r²SCAN single point with band energies, 4 runs (9 atoms, 375 k-points): from 8 s (bands at 429 k-points) to 11 s (bands at 320 k-points) on 16 vCPUs (AMD EPYC), summing to 39 s.", "BoltzTraP2, band interpolation and Boltzmann transport, 3 runs (9 atoms, 6 bands): from 11 s (168 irreducible k-points) to 13 s (69 irreducible k-points) on 4 vCPUs (AMD EPYC), summing to 35 s.", "Together these used 14 vCPU-minutes."]}}